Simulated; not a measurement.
{"formula": "Fe2Rh4Ir3", "space_group": "C2/m", "property": "orbital make-up of the electronic states", "method": {"name": "r²SCAN, with Löwdin's projections of the states", "program": "our DFT code", "known_error": "In our tests on 61 crystals, our DFT code and VASP agreed within 0.05 eV on a centre and 1 point on a share nine times in ten, but another choice of orbitals often changes a share by 10 to 60% of itself, and typically moves a centre by 0.1 eV, or by 0.3 for an early metal's d and 0.7 for a metal's p."}, "notes": ["Our DFT code projects the states on free atoms' orbitals, made orthogonal by Löwdin's method, and our own script averages over energy, so counts and shares are approximate.", "A shell's centre is the mean energy of the middle 80% of its filled states, over all its element's atoms, and its marks are the means around their 10% and 90% points. Its count includes its share of the bonds, so a formally empty shell has one too.", "Energies are from the Fermi level, and states are counted down to −12 eV. A shell may have gaps between its marks, so its centre is a mean and needn't be a level. Weight in a distant band can pull a mark far out, and the centre too.", "Densities of states are of both spins, and are converged to about 5%, except beside narrow peaks and in dips. Those at the Fermi level are averaged over about 0.1 eV, so beside a steep edge they take in its tail.", "The rest of the states lies in shells that aren't named, such as most elements' outer s, or in no orbital, as between the atoms. Most metals' empty p shells aren't projected on, so their neighbours' counts and shares take in part of that weight.", "These states are calculated without spin–orbit coupling, which would split Ir 5d.", "The remaining notes are on the crystal's structure and ground state.", "r²SCAN puts the magnetic metals Cr, Fe and Co too low in energy beside many of their compounds, so one that has been made can seem unstable, most of all where that element is among its competing phases.", "r²SCAN can give a metal moments that are too large, or that the real one lacks, and can choose the wrong order."], "values": {"filled_shells": {"Fe 3d": {"electrons_per_atom": 6.4, "centre_eV": -3.6, "lower_mark_eV": -5.7, "upper_mark_eV": -1.0}, "Rh 4d": {"electrons_per_atom": 8.2, "centre_eV": -3.12, "lower_mark_eV": -5.8, "upper_mark_eV": -0.8}, "Ir 5d": {"electrons_per_atom": 7.9, "centre_eV": -3.57, "lower_mark_eV": -6.0, "upper_mark_eV": -0.8}}, "states_at_the_fermi_level_per_eV_per_atom": 0.81, "mean_states_per_eV_per_atom_in_ranges_from_the_fermi_level": {"−1.5 to 0 eV": 1.12, "−0.3 to 0 eV": 0.85, "0 to 0.3 eV": 0.69, "0 to 1.5 eV": 1.11}, "shares_at_the_fermi_level_percent": {"Rh 4d": 42, "Ir 5d": 34, "Fe 3d": 15, "the rest": 9}, "states_at_the_fermi_level_per_eV_per_atom_of_its_element": {"Fe 3d": 0.55, "Rh 4d": 0.77, "Ir 5d": 0.82}}, "structure": {"cell": {"a": 8.477, "b": 3.794, "c": 8.031, "beta": 108.55}, "sites": [["Fe", "4i", 0.3346, 0, 0.7785], ["Rh", "4i", 0.0003, 0, 0.6708], ["Rh", "4i", 0.333, 0, 0.1108], ["Ir", "2a", 0, 0, 0], ["Ir", "4i", 0.3345, 0, 0.4481]], "relaxed_in": "r²SCAN", "starting_structure": "a calculated one from the Alexandria database"}, "ground_state": {"method": "r²SCAN", "program": "our DFT code", "energy_above_hull_meV_per_atom": 20, "magnetic_order": "antiferromagnetic"}, "notes_on_the_results": {"notes": ["Within 1.5 eV of the Fermi level the density of states, per eV and atom and averaged over about 0.1 eV, is highest (1.42) at −0.90 eV. Within 1.5 eV of the Fermi level it is lowest (0.61) at +0.30 eV."]}, "run_times": {"this_property": ["Our DFT code, r²SCAN single point with density of states (9 atoms, 11×11×11 k-mesh, 20×20×20 k-mesh for the density of states, spin-polarised): 8.7 min on 16 vCPUs (AMD EPYC)."]}}